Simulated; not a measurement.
{"formula": "Ca6In2ON", "space_group": "Fm-3m", "property": "electric field gradients and quadrupole couplings", "method": {"name": "r²SCAN", "program": "dft", "known_error": "In our tests on 74 crystals, none a known magnet or with a U, 83 quadrupole couplings lay typically 10% from the measured ones, but small ones can be far off, and in four salts with nearly degenerate d orbitals Fe's Mössbauer splittings were mostly 1.6 to 3 times too large."}, "notes": ["The gradients are for atoms at rest. Vzz is the tensor's principal value of largest size. A coupling is the size of eQVzz/h, for the isotope's tabulated quadrupole moment Q (Stone, IAEA, INDC(NDS)-0833, 2021).", "Spin–orbit coupling is left out, which can move the gradients at and beside In. In our tests it moved some heavy elements' by next to nothing, and Bi's in Bi₂Se₃ by over half.", "The gradients are those of the magnetic state, whose order, uneven filling of the orbitals or slight distortion can give a site a gradient or an asymmetry that the structure's symmetry forbids. Where it makes a site's atoms differ, the largest is given. An NQR line leaves out the hyperfine field of that order, which would split it."], "caution": "The crystal's structure or ground state is in some doubt; see the notes after the results.", "values": {"sites": {"Ca": {"Vzz_1e21_V_per_m2": -5.7, "asymmetry": 0.0, "Vzz_axis": "along ⟨100⟩ (along its bonds to N and O)", "isotope": "43Ca", "quadrupole_coupling_size_MHz": 5.62, "highest_NQR_line_MHz": 1.2}, "In": {"Vzz_1e21_V_per_m2": 0.0}, "O": {"Vzz_1e21_V_per_m2": 0.0}, "N": {"Vzz_1e21_V_per_m2": 0.0}}}, "structure": {"cell": {"a": 9.788}, "sites": [["Ca", "24e", 0.2526, 0, 0], ["In", "8c", 0.25, 0.25, 0.25], ["O", "4a", 0, 0, 0], ["N", "4b", 0.5, 0.5, 0.5]], "relaxed_in": "r²SCAN", "starting_structure": "a calculated one from the Alexandria database"}, "ground_state": {"method": "r²SCAN", "program": "dft", "energy_above_hull_meV_per_atom": 26, "magnetic_order": "ferromagnetic", "kind_of_order_is_decided_in_this_method": false}, "notes_on_the_results": {"notes": ["Among the atoms of Ca, Vzz lies along 3 different directions.", "The remaining notes are on the crystal's structure and ground state.", "The magnetic order is undecided, since the lowest states are too close to rank with confidence. DFT often gives a metal weak moments that the real one lacks, so this one's may not be real."]}, "run_times": {"this_property": ["r²SCAN single point with electric field gradients, 2 runs (10 atoms, spin-polarised): 13 s (9×9×9 k-mesh) and 24 s (12×12×12 k-mesh) on 16 vCPUs (AMD EPYC)."]}}